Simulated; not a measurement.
{"formula": "CaAg2NpCl8", "space_group": "P2/m", "property": "effective masses", "method": {"name": "r²SCAN+rVV10 without spin–orbit coupling or phonons, as the bare bands' conductivity masses, averaged over each edge's carriers at 300 K", "program": "The DFT code and BoltzTraP2 26.3.1", "known_error": "We have no test on magnets or on bands as narrow as its electrons', whose masses depend strongly on the functional, and whose real carriers often hop as small polarons."}, "notes": ["A carrier's mass is the harmonic mean over directions.", "The distance to the next band is the least at one k-point, among the states within 0.1 eV of the edge.", "The moments are held in their order, which a real crystal may have lost at 300 K. Another order, even of nearly the same energy, can halve or double a heavy mass.", "Values are capped at 50 mₑ. A heavier mass is only rough, and the interpolation's noise can make it far too light.", "In reality an actinide's 5f bands are much changed by spin–orbit coupling and by correlation, which are left out, so the figures for any edge that is made of them are only a rough guide.", "The remaining notes are on the crystal's structure and ground state.", "A partly filled 5f shell has several states in r²SCAN, and a calculation can end in one that is up to 0.1 eV per atom above the lowest, with another gap and another ranking of the magnetic orders.", "The ground state's moments on neptunium are the spins alone, without the orbital moments that spin–orbit coupling brings. The real moments on neptunium, and their order, may be quite different, or they may vanish.", "r²SCAN puts the filled 5f levels of neptunium too high and the empty ones too low, so the real gap may be much wider than r²SCAN's, as it was by 1.5 to 2 eV in our tests of three dioxides.", "r²SCAN+rVV10 can choose the wrong magnetic order, or give one to a crystal that really has none."], "caution": "Some of these results are doubtful; see the notes after them.", "values": {"electron_mass_mₑ": "over 50", "electron_masses_by_direction_mₑ": {"at 6° from c": "over 50", "along b": "over 50", "at 6° from the normal to the bc plane": "over 50"}, "electron_density_of_states_mass_mₑ": 23, "effective_density_of_conduction_states_at_300_K_per_cm3": 2.8e+21, "distance_to_the_next_conduction_band_of_its_spin_eV": 0.04, "hole_mass_mₑ": 2.3, "hole_masses_by_direction_mₑ": {"along b": 1.1, "at 3° from [101]": 3.0, "along [10−1]": "over 50"}, "hole_density_of_states_mass_mₑ": 4.1, "effective_density_of_valence_states_at_300_K_per_cm3": 2.1e+20, "distance_to_the_next_valence_band_of_its_spin_eV": 0.07}, "structure": {"cell": {"a": 6.113, "b": 8.129, "c": 6.397, "beta": 92.85}, "sites": [["Ag", "2i", 0, 0.2404, 0], ["Ca", "1g", 0.5, 0, 0.5], ["Np", "1h", 0.5, 0.5, 0.5], ["Cl", "2m", 0.2421, 0, 0.1584], ["Cl", "2n", 0.2409, 0.5, 0.1642], ["Cl", "4o", 0.264, 0.2632, 0.6537]], "relaxed_in": "r²SCAN+rVV10", "starting_structure": "a calculated one from the Alexandria database"}, "ground_state": {"method": "r²SCAN+rVV10", "program": "dft", "energy_above_hull_meV_per_atom": 32, "magnetic_order": "antiferromagnetic", "kind_of_order_is_decided_in_this_method": false}, "notes_on_the_results": {"notes": ["Electrons: 280 mₑ at 6° from c, 460 along b and 810 at 6° from the normal to the bc plane, with a harmonic mean of 430. Their density-of-states mass, with all bands and valleys, is 23.2 mₑ. At the edge's own wavevector, the next band of its spin lies 0.07 eV higher. Among the states within 0.1 eV of the edge, that vertical distance falls to about 0.04 eV.", "Holes: 1.07 mₑ along b, 3.05 at 3° from [101] and 55 along [10−1], with a harmonic mean of 2.34. Their density-of-states mass, with all bands and valleys, is 4.13 mₑ. At the edge's own wavevector, the next band of its spin lies 0.23 eV lower. Among the states within 0.1 eV of the edge, that vertical distance falls to about 0.07 eV.", "The gap of these bands, 0.97 eV, is well under HSE06's, 2.13, so their edges may be other states than the real ones, or have other shapes.", "The magnetic cell is twice as large as the crystal's primitive cell. That folds the bands, so the next band can be the same one, brought from another wavevector.", "The remaining notes are on the crystal's structure and ground state.", "The crystal's relaxation began in space group P-1 with 12 atoms in the primitive cell, and ended within 0.03 Å of the higher symmetry of space group P2/m.", "The crystal's strongest bonds, judged by their lengths, formed layers before its relaxation, and now form a three-dimensional network.", "The magnetic order is undecided, since the lowest states are too close to rank with confidence.", "The gap depends on the order: in r²SCAN+rVV10 and on the same k-points, another state, with a net moment of 3.0 μB per formula unit, has a gap that is 0.10 eV narrower."]}, "run_times": {"this_property": ["r²SCAN+rVV10 single point with band energies, 9 runs (24 atoms, 72 k-points, spin-polarised): from 7.0 min (bands at 50 k-points) to 13 min (bands at 160 k-points) on 16 vCPUs (Intel Xeon), summing to 89 min.", "BoltzTraP2, band interpolation and Boltzmann transport (24 atoms, 16 bands, 582 irreducible k-points): 7 s on 4 vCPUs (AMD EPYC).", "Together these used 24 vCPU-hours."]}}